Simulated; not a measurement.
{"formula": "La12SnSi6", "space_group": "Im-3", "property": "optical response and colour of a metal", "method": {"name": "r²SCAN", "program": "dft", "known_error": "In our tests on 21 metals, its reflectance near 633 nm missed the measured one by 4 percentage points in the median, but by 19 to 28 in copper, TiN and AuAl₂, and in an earlier test by 38 in VN."}, "notes": ["The spectrum is that of independent particles, without local fields or spin–orbit coupling. The free electrons' damping isn't calculated, but taken as 0.1 eV. The transitions between bands are smeared by 0.1 eV, and their lifetimes, which would smooth peaks and dips, are left out.", "A reflectance is a flat surface's at normal incidence, and the colour is that of its mirror reflection in daylight. They and ε are means over polarisations. The film is free-standing and has that mean ε, and the sunlight is AM1.5G. The sphere is far smaller than the wavelength, and a value for a range is a mean over photon energy.", "r²SCAN misplaces the f levels of La, so the transitions from or to them are unreliable.", "The lowest plasmon is taken as the first energy at which ε₁ rises through zero with an ε₂ under 2, or under 5 if that zero is sharp. The strongest peak of energy loss can lie far higher. Over 8 eV ε₁ often grazes zero, so the plasmon can be many eV wide, and another zero could have counted. Its energy hasn't been tested against measurement."], "values": {"unscreened_plasma_energy_of_free_electrons_eV": 1.11, "lowest_plasmon_eV": 12.46, "interband_onset_eV": null, "reflectance_percent": {"450 nm": 49, "550 nm": 56, "633 nm": 56, "650 nm": 56}, "permittivity_at_633_nm": {"ε1": -0.93, "ε2": 21}, "interband_ε2": {"0.5 eV": 38, "0.75 eV": 42, "1 eV": 32, "1.25 eV": 28, "1.5 eV": 28, "2 eV": 21, "3 eV": 11, "5 eV": 6.5}, "plasmonic_quality_−ε1/ε2_at_633_nm": 0.04, "colour_CIELAB": {"L*": 79, "a*": -2, "b*": 6, "C*": 6}, "sunlight_absorbed_by_an_opaque_piece_percent": 45, "daylight_through_a_10_nm_film_percent": 24, "absorption_of_a_small_sphere_in_water_um2_per_um3": {"400 to 700 nm": 18, "700 to 1350 nm": 4.6}, "mean_interband_ε2_from_800_to_2500_nm": 34}, "structure": {"cell": {"a": 10.53}, "sites": [["La", "24g", 0, 0.1895, 0.298], ["Sn", "2a", 0, 0, 0], ["Si", "12e", 0.1112, 0, 0.5]], "relaxed_in": "r²SCAN", "starting_structure": "a calculated one from the Alexandria database"}, "ground_state": {"method": "r²SCAN", "program": "dft", "energy_above_hull_meV_per_atom": 53, "magnetic_order": "none"}, "notes_on_the_results": {"notes": ["With the transitions between bands, the lowest plasmon lies at 12.46 eV, where the mean ε₁ rises through zero and ε₂, with the free electrons' part, is 0.31.", "The mean ε₂ of the transitions between bands is already over 1 at 0.3 eV, the lowest energy that is looked at, so no onset is given. A clear window, in which it stays under 1 just above the plasmon, is looked for only where the plasmon lies under 5 eV.", "The absorption of a small sphere of it in water has no strong, clear peak between 0.5 and 5 eV, but rises to 73 μm² per μm³ by 5 eV. The sphere's plasmon needs ε₁ near −3.5 and a small ε₂."]}, "run_times": {"this_property": ["r²SCAN single point with independent-particle optics (19 atoms, 5×5×5 k-mesh, 386 bands, k·p interpolation between the k-points): 3.5 min on 4 vCPUs (AMD EPYC)."]}}